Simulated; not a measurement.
{"series": "Si in place of Co at the grain boundaries of CoSi (B20)", "what_changes": "the boundary", "about": "These values are gathered from the members' own records, and the series may have further members that aren't given here. A pair of members is compared in the methods that have both. The methods disagree on it if two put it in opposite orders, each by more than any stated margin, and it's otherwise too close to tell if one is within that margin. Signs are counted likewise. A percentage is null where the mean size is within the margin. Agreement between methods doesn't show that they're right.", "quantities": [{"quantity": "segregation energy, in eV: the guest's lowest form at the boundary less its lowest in the bulk, so negative where it's bound"}, {"quantity": "change in the ideal work of separation, in eV for each guest, when the boundary is parted into two free faces, with the guest in its lowest form on or just under either face"}]}